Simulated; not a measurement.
{"material": "amorphous Ti₀.₇Hf₀.₃O₂ on InSb", "family": "amorphous insulators on silicon, germanium and other cubic channels", "design": {"channel": "InSb", "host": "Ti", "guest": "Hf", "share": 0.3, "nitrogen": 0}, "what": "one periodic stack of amorphous Ti₀.₇Hf₀.₃O₂ and InSb(001), with two interfaces", "formula": "Hf18In48Ti42O132Sb40", "method": "A stack is periodic, with two abrupt interfaces on InSb(001), and has no native oxide, interlayer, hydrogen or fixed charge. Both of the channel's faces end in In. The insulator has just enough extra anions to take the electrons of the faces' cut bonds. The insulator was melted and quenched between the faces by the learned potential PET-MAD, with every mass set to 25 u, under restraints that keep the channel whole, its back bonds free of anions, the anions apart and the film unpolarised. Then r²SCAN relaxed it for up to about eight steps at one k-point, with the channel's inner planes held, and lined up the two sides by the potentials at their atoms. The insulator's edges are medians over 6 cells of the glass alone, which PET-MAD quenched and r²SCAN relaxed. They are from PBE0 with 1/ε∞ of exact exchange, in one snapshot of PET-MAD's zero-point and 300 K vibrations. The channel's edges are HSE06's at r²SCAN's lattice, with the valence edge raised as spin–orbit coupling raises r²SCAN's. The code is our DFT code, but for the channel's lattice and spin–orbit shift and the glass's ε∞, which are VASP's.", "check_against_measurements": {"summary": "This method failed its check, against internal photoemission from one group on 12 channels and photoemission from seven groups on silicon. Between channels, a change in the insulator's conduction edge over the channel's valence edge was 0.68 eV off (root mean square), where 0.5 was allowed and predicting no change gives 0.70. A change of insulator was 0.69 eV off for electrons, against 0.64, and 0.87 for holes, against 0.92. Without silica, both were about twice as far off as predicting no change. Against internal photoemission, the conduction edges of insulators other than silica lay 0.5 eV too low on silicon, on average, and 0.5 eV too high on germanium. Barriers for holes were 0.7 eV too high on average, and Al₂O₃'s and HfO₂'s on silicon 0.9 to 2.3 eV too high. Nine of the alloy channels weren't compared, SiGe among them. The channel's gap, which the barrier for electrons subtracts, is unchecked, as are the density, the permittivity and the bonds.", "properties": {}}, "caveats": ["The potential feels no long-range field, and it sets where the ions near the interface end up, and so the interface's dipole. Melting eight pairs again in r²SCAN moved their mean barriers by up to 0.7 eV, and the standard errors leave that out.", "A stack has a gap if r²SCAN gives it over 0.3 eV at its one k-point. The others are averaged in, and the mean is unsound if they are the majority.", "By our own rule, a cell is partly crystallised if its cations' strongest Bragg peak is over half a perfect crystal's. Glassy ones have 0.15 to 0.4 of it, and some lie between.", "The hybrid's gaps of these glasses can miss those of real films by about 2 eV either way. Silica's is 9.9 eV against a measured 8.9 (Afanas'ev and Stesmans, 2000)."], "caution": "Some of these results are doubtful; see the notes after them.", "this_stack": {"electron_barrier_ev": 1.989, "hole_barrier_ev": 2.912, "r2scan_gap_at_one_k_point_ev": 0.851}, "mean_of_all_stacks": {"electron_barrier_ev": 1.978, "hole_barrier_ev": 2.922, "percent_with_a_gap": 100.0}, "partly_crystallised": false, "strongest_bragg_peak_of_the_cations": 0.178, "mean_atom_of_the_channel_faces": {"bonds_to_insulator_anions": 2.438, "bonds_to_insulator_cations": 0.25, "bonds_along_the_face": 0.0, "share_with_under_four_bonds": 0.0}, "largest_force_left_ev_angstrom": 0.134, "quench_ps": 14.4, "structure_from_learned_potential": {"lattice_angstrom": [[13.113, 0.0, 0.0], [0.0, 13.113, 0.0], [0.0, 0.0, 32.877]], "sites_fractional": [["In", 0.0197, 0.9921, 0.4861], ["In", 0.2213, 0.23, 0.4933], ["In", 0.0462, 0.5278, 0.4986], ["In", 0.2626, 0.7493, 0.5123], ["In", 0.493, 0.9576, 0.5018], ["In", 0.7644, 0.2522, 0.4924], ["In", 0.5078, 0.5121, 0.4972], ["In", 0.7441, 0.7037, 0.5039], ["Sb", 0.1208, 0.3742, 0.4452], ["Sb", 0.3751, 0.11, 0.4545], ["Sb", 0.1478, 0.856, 0.4474], ["Sb", 0.3659, 0.6234, 0.4508], ["Sb", 0.62, 0.3697, 0.4498], ["Sb", 0.8792, 0.1174, 0.445], ["Sb", 0.6383, 0.8594, 0.4514], ["Sb", 0.8876, 0.6194, 0.45], ["In", 0.997, 0.2496, 0.3969], ["In", 0.2536, 0.9995, 0.3992], ["In", 0.0025, 0.7508, 0.3991], ["In", 0.2505, 0.4988, 0.3985], ["In", 0.4912, 0.2411, 0.4012], ["In", 0.7441, 0.9943, 0.399], ["In", 0.4984, 0.7472, 0.4018], ["In", 0.7506, 0.4981, 0.4005], ["Sb", 0.125, 0.125, 0.349], ["Sb", 0.375, 0.375, 0.349], ["Sb", 0.125, 0.625, 0.349], ["Sb", 0.375, 0.875, 0.349], ["Sb", 0.625, 0.125, 0.349], ["Sb", 0.875, 0.375, 0.349], ["Sb", 0.625, 0.625, 0.349], ["Sb", 0.875, 0.875, 0.349], ["In", 0.0, 0.0, 0.2991], ["In", 0.25, 0.25, 0.2991], ["In", 0.0, 0.5, 0.2991], ["In", 0.25, 0.75, 0.2991], ["In", 0.5, 0.0, 0.2991], ["In", 0.75, 0.25, 0.2991], ["In", 0.5, 0.5, 0.2991], ["In", 0.75, 0.75, 0.2991], ["Sb", 0.125, 0.375, 0.2493], ["Sb", 0.375, 0.125, 0.2493], ["Sb", 0.125, 0.875, 0.2493], ["Sb", 0.375, 0.625, 0.2493], ["Sb", 0.625, 0.375, 0.2493], ["Sb", 0.875, 0.125, 0.2493], ["Sb", 0.625, 0.875, 0.2493], ["Sb", 0.875, 0.625, 0.2493], ["In", 0.0, 0.25, 0.1994], ["In", 0.25, 0.0, 0.1994], ["In", 0.0, 0.75, 0.1994], ["In", 0.25, 0.5, 0.1994], ["In", 0.5, 0.25, 0.1994], ["In", 0.75, 0.0, 0.1994], ["In", 0.5, 0.75, 0.1994], ["In", 0.75, 0.5, 0.1994], ["Sb", 0.125, 0.125, 0.1496], ["Sb", 0.375, 0.375, 0.1496], ["Sb", 0.125, 0.625, 0.1496], ["Sb", 0.375, 0.875, 0.1496], ["Sb", 0.625, 0.125, 0.1496], ["Sb", 0.875, 0.375, 0.1496], ["Sb", 0.625, 0.625, 0.1496], ["Sb", 0.875, 0.875, 0.1496], ["In", 0.9899, 0.0106, 0.0976], ["In", 0.2303, 0.2646, 0.0973], ["In", 0.0038, 0.4942, 0.0996], ["In", 0.2523, 0.7494, 0.1025], ["In", 0.4931, 0.0046, 0.1009], ["In", 0.7543, 0.2489, 0.0976], ["In", 0.4889, 0.5119, 0.1013], ["In", 0.7369, 0.7642, 0.1008], ["Sb", 0.0998, 0.3739, 0.0394], ["Sb", 0.3563, 0.124, 0.0539], ["Sb", 0.1118, 0.8598, 0.0586], ["Sb", 0.3726, 0.6365, 0.0488], ["Sb", 0.6109, 0.381, 0.055], ["Sb", 0.8793, 0.1435, 0.0406], ["Sb", 0.6003, 0.8733, 0.048], ["Sb", 0.8549, 0.6189, 0.0594], ["In", 0.9096, 0.3406, 0.9727], ["In", 0.2406, 0.9789, 0.0104], ["In", 0.995, 0.7128, 0.0105], ["In", 0.2221, 0.5299, 0.0029], ["In", 0.4853, 0.2506, 0.0099], ["In", 0.7093, 0.0299, 0.0103], ["In", 0.4545, 0.7825, 0.9885], ["In", 0.7128, 0.5229, 0.0069], ["O", 0.8106, 0.4661, 0.9607], ["Ti", 0.0266, 0.8981, 0.9425], ["O", 0.0025, 0.1684, 0.7031], ["O", 0.2533, 0.064, 0.5968], ["O", 0.3096, 0.497, 0.9486], ["O", 0.5472, 0.3647, 0.7287], ["Ti", 0.3319, 0.3986, 0.5629], ["Ti", 0.5618, 0.1009, 0.7831], ["O", 0.737, 0.9828, 0.5819], ["O", 0.4221, 0.6762, 0.5842], ["Hf", 0.112, 0.1027, 0.57], ["O", 0.9139, 0.3077, 0.5865], ["O", 0.4682, 0.4608, 0.5595], ["Ti", 0.8882, 0.0787, 0.6912], ["O", 0.7965, 0.3633, 0.6701], ["O", 0.0192, 0.4215, 0.9421], ["O", 0.3413, 0.7809, 0.657], ["O", 0.8409, 0.8393, 0.8234], ["Ti", 0.6876, 0.1773, 0.943], ["Ti", 0.1006, 0.3719, 0.9026], ["O", 0.1325, 0.2564, 0.5473], ["Ti", 0.2086, 0.1234, 0.7872], ["O", 0.1594, 0.6195, 0.5265], ["Ti", 0.3614, 0.7238, 0.8396], ["O", 0.919, 0.6493, 0.9463], ["O", 0.518, 0.1975, 0.8192], ["O", 0.3193, 0.8877, 0.7319], ["O", 0.9315, 0.4314, 0.8073], ["O", 0.1071, 0.0158, 0.7777], ["Ti", 0.0611, 0.4931, 0.6871], ["O", 0.358, 0.4617, 0.7232], ["O", 0.3843, 0.1045, 0.668], ["O", 0.2052, 0.6259, 0.8959], ["Hf", 0.7884, 0.9888, 0.8105], ["O", 0.8355, 0.6372, 0.8004], ["Ti", 0.5278, 0.9157, 0.6208], ["O", 0.9289, 0.9027, 0.9019], ["Ti", 0.4023, 0.803, 0.7095], ["O", 0.7855, 0.1806, 0.7036], ["O", 0.8898, 0.1112, 0.6391], ["Hf", 0.2898, 0.1826, 0.6307], ["O", 0.5185, 0.4018, 0.8704], ["O", 0.9989, 0.4722, 0.5561], ["Ti", 0.9242, 0.8572, 0.6983], ["O", 0.6222, 0.1756, 0.9924], ["Hf", 0.6479, 0.8821, 0.7075], ["O", 0.4611, 0.5185, 0.6475], ["O", 0.7061, 0.1214, 0.7907], ["Ti", 0.8432, 0.4438, 0.5604], ["O", 0.7631, 0.7253, 0.8949], ["O", 0.2731, 0.9416, 0.8824], ["Hf", 0.2548, 0.8453, 0.9289], ["Hf", 0.0723, 0.3578, 0.5859], ["O", 0.4186, 0.814, 0.5202], ["O", 0.5865, 0.3689, 0.6478], ["O", 0.4797, 0.6571, 0.9433], ["O", 0.5173, 0.7008, 0.6745], ["Ti", 0.0032, 0.8545, 0.5764], ["O", 0.2713, 0.2648, 0.7658], ["Ti", 0.7857, 0.758, 0.7739], ["Hf", 0.6029, 0.9544, 0.9007], ["O", 0.8987, 0.8004, 0.7473], ["O", 0.5682, 0.049, 0.6257], ["O", 0.7115, 0.9879, 0.8607], ["O", 0.0997, 0.6174, 0.9786], ["Hf", 0.1713, 0.9354, 0.7248], ["O", 0.2724, 0.5993, 0.6294], ["O", 0.7102, 0.732, 0.7206], ["O", 0.8214, 0.5429, 0.872], ["O", 0.818, 0.7202, 0.6332], ["Ti", 0.5235, 0.0736, 0.6858], ["Ti", 0.6427, 0.4384, 0.7565], ["O", 0.9595, 0.8568, 0.9846], ["O", 0.1863, 0.2975, 0.9371], ["O", 0.1359, 0.4042, 0.8055], ["Ti", 0.7159, 0.5992, 0.8358], ["O", 0.5012, 0.9166, 0.6785], ["O", 0.599, 0.216, 0.9042], ["O", 0.2876, 0.7089, 0.9627], ["O", 0.0735, 0.5723, 0.6392], ["O", 0.972, 0.6986, 0.8694], ["O", 0.5747, 0.8441, 0.5734], ["O", 0.9337, 0.5375, 0.696], ["O", 0.9653, 0.8793, 0.5266], ["O", 0.1516, 0.962, 0.9552], ["O", 0.2159, 0.2192, 0.6839], ["Hf", 0.3455, 0.1942, 0.7203], ["Ti", 0.5161, 0.7352, 0.5512], ["O", 0.7245, 0.3258, 0.7636], ["O", 0.6018, 0.6025, 0.8718], ["O", 0.0207, 0.2995, 0.8678], ["Ti", 0.6231, 0.6347, 0.6973], ["O", 0.144, 0.7857, 0.7443], ["O", 0.3388, 0.6813, 0.7372], ["O", 0.3195, 0.3564, 0.5137], ["O", 0.3559, 0.7614, 0.894], ["O", 0.904, 0.8893, 0.612], ["O", 0.0096, 0.961, 0.7039], ["O", 0.3877, 0.3007, 0.6766], ["Hf", 0.1605, 0.6194, 0.5891], ["Hf", 0.5529, 0.8219, 0.8037], ["O", 0.7251, 0.515, 0.7232], ["O", 0.4669, 0.1236, 0.741], ["O", 0.2004, 0.4543, 0.5794], ["O", 0.0938, 0.1965, 0.8015], ["O", 0.6922, 0.6248, 0.9562], ["Ti", 0.8109, 0.5842, 0.927], ["O", 0.7115, 0.4368, 0.5831], ["Ti", 0.7671, 0.857, 0.605], ["O", 0.8718, 0.0602, 0.7558], ["O", 0.393, 0.3148, 0.9684], ["O", 0.3433, 0.2858, 0.5933], ["O", 0.5349, 0.9838, 0.8065], ["Ti", 0.6886, 0.2666, 0.6612], ["O", 0.1093, 0.9431, 0.5853], ["Ti", 0.7531, 0.6287, 0.5964], ["O", 0.4002, 0.8557, 0.8231], ["O", 0.7595, 0.7618, 0.5639], ["O", 0.8108, 0.5823, 0.5467], ["O", 0.8345, 0.3843, 0.5132], ["O", 0.1189, 0.2109, 0.6206], ["O", 0.704, 0.8849, 0.7726], ["Ti", 0.3419, 0.6242, 0.9254], ["O", 0.1409, 0.0803, 0.5115], ["Ti", 0.4678, 0.4058, 0.6863], ["O", 0.9935, 0.751, 0.6732], ["O", 0.4624, 0.4686, 0.7955], ["O", 0.8625, 0.5385, 0.6214], ["O", 0.5794, 0.8464, 0.9467], ["Hf", 0.5764, 0.4828, 0.6048], ["O", 0.3738, 0.5744, 0.8645], ["O", 0.4725, 0.0186, 0.8872], ["O", 0.9148, 0.2339, 0.7859], ["Hf", 0.0635, 0.6341, 0.9186], ["Ti", 0.8746, 0.7976, 0.8743], ["Ti", 0.41, 0.5644, 0.758], ["Ti", 0.4999, 0.5187, 0.8435], ["O", 0.3755, 0.2611, 0.8888], ["O", 0.4002, 0.9223, 0.6029], ["O", 0.8077, 0.2402, 0.9478], ["O", 0.4676, 0.674, 0.8071], ["O", 0.5863, 0.1925, 0.6824], ["Hf", 0.9564, 0.5691, 0.8279], ["O", 0.5609, 0.0652, 0.5404], ["O", 0.6132, 0.628, 0.5867], ["Hf", 0.219, 0.4124, 0.7542], ["Ti", 0.312, 0.3477, 0.9269], ["O", 0.0489, 0.3792, 0.6475], ["Ti", 0.1874, 0.6676, 0.7621], ["O", 0.0563, 0.5165, 0.8739], ["O", 0.3483, 0.8987, 0.9735], ["O", 0.5839, 0.6584, 0.5099], ["O", 0.2513, 0.0762, 0.7367], ["O", 0.9604, 0.1064, 0.5631], ["O", 0.5797, 0.8206, 0.8686], ["Ti", 0.8053, 0.4937, 0.6743], ["Ti", 0.5011, 0.2627, 0.8687], ["O", 0.1001, 0.3659, 0.718], ["O", 0.6192, 0.0247, 0.7241], ["Ti", 0.7923, 0.2066, 0.7597], ["O", 0.5262, 0.8158, 0.743], ["O", 0.2216, 0.7674, 0.5781], ["Ti", 0.6554, 0.0898, 0.577], ["O", 0.0863, 0.6075, 0.8], ["O", 0.2405, 0.7034, 0.8174], ["Ti", 0.3936, 0.6539, 0.6372], ["Hf", 0.2536, 0.898, 0.6141], ["O", 0.1945, 0.9334, 0.6662], ["Ti", 0.8627, 0.1779, 0.5886], ["O", 0.2286, 0.4179, 0.8804], ["O", 0.6935, 0.0343, 0.9436], ["O", 0.1039, 0.7879, 0.9252], ["O", 0.2773, 0.533, 0.7872], ["Ti", 0.3736, 0.9819, 0.8506], ["Ti", 0.9536, 0.6604, 0.6368], ["Hf", 0.6065, 0.7149, 0.9157], ["O", 0.7159, 0.1981, 0.6165], ["O", 0.3048, 0.0811, 0.8217], ["O", 0.5404, 0.5635, 0.7331], ["O", 0.9253, 0.0432, 0.8301], ["O", 0.6838, 0.5649, 0.6517], ["O", 0.1524, 0.5524, 0.7242], ["Hf", 0.203, 0.5386, 0.8433], ["O", 0.664, 0.8572, 0.6448], ["O", 0.6541, 0.4973, 0.8097], ["Ti", 0.0829, 0.2566, 0.6776], ["O", 0.6669, 0.713, 0.8068], ["Ti", 0.986, 0.0959, 0.7877], ["Ti", 0.0155, 0.3241, 0.814], ["O", 0.7579, 0.169, 0.5466], ["O", 0.8101, 0.9404, 0.6908], ["O", 0.0192, 0.7099, 0.5895]]}, "structure_after_r2scan": {"lattice_angstrom": [[13.113, 0.0, 0.0], [0.0, 13.113, 0.0], [0.0, 0.0, 32.877]], "sites_fractional": [["In", 0.0139, 0.0086, 0.4952], ["In", 0.2281, 0.2361, 0.4922], ["In", 0.05, 0.5333, 0.4973], ["In", 0.2609, 0.7588, 0.5089], ["In", 0.4974, 0.9681, 0.4997], ["In", 0.7733, 0.2638, 0.492], ["In", 0.513, 0.519, 0.4942], ["In", 0.7506, 0.712, 0.5052], ["Sb", 0.1223, 0.377, 0.4448], ["Sb", 0.3789, 0.1145, 0.4536], ["Sb", 0.1373, 0.8714, 0.4506], ["Sb", 0.3679, 0.6296, 0.45], ["Sb", 0.6246, 0.3744, 0.4494], ["Sb", 0.8805, 0.1215, 0.4457], ["Sb", 0.6426, 0.8639, 0.4515], ["Sb", 0.891, 0.6255, 0.4502], ["In", 0.9991, 0.2508, 0.3967], ["In", 0.2538, 0.0002, 0.3998], ["In", 0.0065, 0.7558, 0.3994], ["In", 0.2528, 0.5007, 0.3985], ["In", 0.4954, 0.2447, 0.4009], ["In", 0.7473, 0.9971, 0.3988], ["In", 0.5028, 0.7515, 0.4013], ["In", 0.7552, 0.5021, 0.4005], ["Sb", 0.125, 0.125, 0.349], ["Sb", 0.375, 0.375, 0.349], ["Sb", 0.125, 0.625, 0.349], ["Sb", 0.375, 0.875, 0.349], ["Sb", 0.625, 0.125, 0.349], ["Sb", 0.875, 0.375, 0.349], ["Sb", 0.625, 0.625, 0.349], ["Sb", 0.875, 0.875, 0.349], ["In", 0.0, 0.0, 0.2991], ["In", 0.25, 0.25, 0.2991], ["In", 0.0, 0.5, 0.2991], ["In", 0.25, 0.75, 0.2991], ["In", 0.5, 0.0, 0.2991], ["In", 0.75, 0.25, 0.2991], ["In", 0.5, 0.5, 0.2991], ["In", 0.75, 0.75, 0.2991], ["Sb", 0.125, 0.375, 0.2493], ["Sb", 0.375, 0.125, 0.2493], ["Sb", 0.125, 0.875, 0.2493], ["Sb", 0.375, 0.625, 0.2493], ["Sb", 0.625, 0.375, 0.2493], ["Sb", 0.875, 0.125, 0.2493], ["Sb", 0.625, 0.875, 0.2493], ["Sb", 0.875, 0.625, 0.2493], ["In", 0.0, 0.25, 0.1994], ["In", 0.25, 0.0, 0.1994], ["In", 0.0, 0.75, 0.1994], ["In", 0.25, 0.5, 0.1994], ["In", 0.5, 0.25, 0.1994], ["In", 0.75, 0.0, 0.1994], ["In", 0.5, 0.75, 0.1994], ["In", 0.75, 0.5, 0.1994], ["Sb", 0.125, 0.125, 0.1496], ["Sb", 0.375, 0.375, 0.1496], ["Sb", 0.125, 0.625, 0.1496], ["Sb", 0.375, 0.875, 0.1496], ["Sb", 0.625, 0.125, 0.1496], ["Sb", 0.875, 0.375, 0.1496], ["Sb", 0.625, 0.625, 0.1496], ["Sb", 0.875, 0.875, 0.1496], ["In", 0.989, 0.0082, 0.098], ["In", 0.2363, 0.2576, 0.0968], ["In", 0.0012, 0.4961, 0.0986], ["In", 0.253, 0.7482, 0.1026], ["In", 0.4972, 0.0007, 0.0994], ["In", 0.7599, 0.2432, 0.0969], ["In", 0.4981, 0.5035, 0.1011], ["In", 0.7364, 0.7654, 0.0994], ["Sb", 0.1021, 0.377, 0.0369], ["Sb", 0.3669, 0.1272, 0.0507], ["Sb", 0.1194, 0.8651, 0.0573], ["Sb", 0.3718, 0.6249, 0.0512], ["Sb", 0.6275, 0.387, 0.0515], ["Sb", 0.8884, 0.1382, 0.0409], ["Sb", 0.6057, 0.8764, 0.0424], ["Sb", 0.865, 0.63, 0.0562], ["In", 0.9428, 0.3654, 0.9703], ["In", 0.2493, 0.9819, 0.0084], ["In", 0.0096, 0.7214, 0.007], ["In", 0.2308, 0.5281, 0.9985], ["In", 0.5018, 0.2545, 0.0084], ["In", 0.7213, 0.0321, 0.0037], ["In", 0.4489, 0.7677, 0.9941], ["In", 0.7316, 0.5309, 0.0025], ["O", 0.8329, 0.4776, 0.9569], ["Ti", 0.0431, 0.899, 0.9371], ["O", 0.0238, 0.1664, 0.705], ["O", 0.2724, 0.0718, 0.5951], ["O", 0.3298, 0.5007, 0.945], ["O", 0.5517, 0.3589, 0.7269], ["Ti", 0.3449, 0.4026, 0.5599], ["Ti", 0.5817, 0.1097, 0.7811], ["O", 0.7616, 0.9866, 0.5819], ["O", 0.4318, 0.6785, 0.5801], ["Hf", 0.1292, 0.1082, 0.5704], ["O", 0.9304, 0.3103, 0.5838], ["O", 0.4812, 0.4634, 0.5558], ["Ti", 0.9031, 0.0829, 0.6888], ["O", 0.8144, 0.369, 0.668], ["O", 0.0487, 0.4542, 0.9351], ["O", 0.3599, 0.7904, 0.6524], ["O", 0.8732, 0.8462, 0.8139], ["Ti", 0.7153, 0.1975, 0.9417], ["Ti", 0.1233, 0.3826, 0.8968], ["O", 0.146, 0.2627, 0.5476], ["Ti", 0.2302, 0.1308, 0.7835], ["O", 0.1674, 0.6236, 0.5241], ["Ti", 0.3821, 0.7335, 0.8357], ["O", 0.9364, 0.6593, 0.9416], ["O", 0.5408, 0.2056, 0.8178], ["O", 0.3386, 0.8926, 0.7289], ["O", 0.9518, 0.4381, 0.8006], ["O", 0.1283, 0.0242, 0.7727], ["Ti", 0.0744, 0.4929, 0.6851], ["O", 0.3667, 0.4591, 0.7178], ["O", 0.4012, 0.1104, 0.6663], ["O", 0.2239, 0.6255, 0.8934], ["Hf", 0.8143, 0.9935, 0.8036], ["O", 0.8578, 0.6457, 0.7959], ["Ti", 0.5439, 0.9177, 0.6168], ["O", 0.9493, 0.903, 0.8947], ["Ti", 0.4222, 0.8101, 0.7053], ["O", 0.8008, 0.1884, 0.7006], ["O", 0.9155, 0.125, 0.637], ["Hf", 0.3068, 0.1922, 0.6293], ["O", 0.5389, 0.4138, 0.8641], ["O", 0.0129, 0.4792, 0.5559], ["Ti", 0.9461, 0.8628, 0.6853], ["O", 0.6394, 0.1839, 0.9887], ["Hf", 0.6638, 0.885, 0.7047], ["O", 0.4732, 0.5216, 0.6415], ["O", 0.7261, 0.1274, 0.7869], ["Ti", 0.8532, 0.4487, 0.5595], ["O", 0.783, 0.7278, 0.8858], ["O", 0.2989, 0.9517, 0.8837], ["Hf", 0.2703, 0.849, 0.9274], ["Hf", 0.0858, 0.3652, 0.5851], ["O", 0.4205, 0.8248, 0.5173], ["O", 0.6063, 0.3779, 0.6464], ["O", 0.4975, 0.6781, 0.9413], ["O", 0.5299, 0.706, 0.6714], ["Ti", 0.0291, 0.8513, 0.5793], ["O", 0.2936, 0.2708, 0.7636], ["Ti", 0.8094, 0.7639, 0.7681], ["Hf", 0.6344, 0.9669, 0.8957], ["O", 0.907, 0.8007, 0.7333], ["O", 0.5876, 0.0504, 0.623], ["O", 0.7423, 0.9867, 0.8548], ["O", 0.1149, 0.6251, 0.9766], ["Hf", 0.1922, 0.9427, 0.7221], ["O", 0.2825, 0.6116, 0.6279], ["O", 0.7185, 0.7324, 0.7178], ["O", 0.8443, 0.5479, 0.8674], ["O", 0.8397, 0.7242, 0.636], ["Ti", 0.5411, 0.0763, 0.682], ["Ti", 0.6405, 0.4454, 0.7548], ["O", 0.973, 0.8615, 0.9786], ["O", 0.2015, 0.3072, 0.9329], ["O", 0.1542, 0.4094, 0.8026], ["Ti", 0.7375, 0.6123, 0.8334], ["O", 0.5172, 0.92, 0.6748], ["O", 0.6308, 0.2397, 0.9015], ["O", 0.3034, 0.7083, 0.9598], ["O", 0.089, 0.5648, 0.6364], ["O", 0.9946, 0.7011, 0.8648], ["O", 0.5853, 0.8435, 0.5698], ["O", 0.9478, 0.5487, 0.6915], ["O", 0.9751, 0.8812, 0.5329], ["O", 0.1659, 0.9637, 0.952], ["O", 0.236, 0.2351, 0.6835], ["Hf", 0.3712, 0.2055, 0.7176], ["Ti", 0.5169, 0.7441, 0.5454], ["O", 0.7294, 0.3326, 0.7604], ["O", 0.6215, 0.6128, 0.8689], ["O", 0.0381, 0.3087, 0.8641], ["Ti", 0.636, 0.6365, 0.6929], ["O", 0.1646, 0.7918, 0.7406], ["O", 0.3576, 0.6832, 0.7323], ["O", 0.328, 0.3634, 0.5107], ["O", 0.3658, 0.7646, 0.8904], ["O", 0.9339, 0.8887, 0.6184], ["O", 0.029, 0.9622, 0.6992], ["O", 0.4081, 0.3042, 0.6696], ["Hf", 0.1706, 0.6214, 0.5864], ["Hf", 0.5743, 0.8302, 0.8015], ["O", 0.7311, 0.5175, 0.7204], ["O", 0.4878, 0.128, 0.7387], ["O", 0.2156, 0.4593, 0.5779], ["O", 0.1121, 0.2062, 0.7946], ["O", 0.7119, 0.6331, 0.9515], ["Ti", 0.8296, 0.5929, 0.9219], ["O", 0.7216, 0.4261, 0.5782], ["Ti", 0.7932, 0.8651, 0.6074], ["O", 0.8888, 0.0644, 0.7502], ["O", 0.4043, 0.3165, 0.9673], ["O", 0.3582, 0.2872, 0.5885], ["O", 0.5597, 0.9914, 0.8038], ["Ti", 0.7069, 0.2697, 0.6591], ["O", 0.1265, 0.9513, 0.5854], ["Ti", 0.7687, 0.6387, 0.596], ["O", 0.4188, 0.8669, 0.8215], ["O", 0.779, 0.7708, 0.566], ["O", 0.819, 0.5868, 0.5463], ["O", 0.8524, 0.3919, 0.5112], ["O", 0.1375, 0.2128, 0.6206], ["O", 0.7264, 0.892, 0.7665], ["Ti", 0.3598, 0.6294, 0.9213], ["O", 0.1535, 0.0863, 0.5116], ["Ti", 0.4877, 0.4098, 0.6817], ["O", 0.0263, 0.7509, 0.6695], ["O", 0.4973, 0.4808, 0.7878], ["O", 0.8714, 0.5395, 0.6188], ["O", 0.64, 0.8637, 0.9407], ["Hf", 0.5914, 0.4856, 0.6001], ["O", 0.3959, 0.5818, 0.8601], ["O", 0.4995, 0.0298, 0.8842], ["O", 0.9293, 0.2418, 0.7814], ["Hf", 0.0796, 0.6288, 0.9159], ["Ti", 0.8971, 0.8003, 0.8661], ["Ti", 0.4187, 0.5606, 0.7503], ["Ti", 0.5242, 0.5336, 0.8387], ["O", 0.4026, 0.2699, 0.8875], ["O", 0.4178, 0.9314, 0.5981], ["O", 0.8358, 0.2591, 0.9506], ["O", 0.4922, 0.6864, 0.8055], ["O", 0.6007, 0.1977, 0.6773], ["Hf", 0.9771, 0.5742, 0.8224], ["O", 0.5804, 0.0634, 0.5391], ["O", 0.6319, 0.6271, 0.5828], ["Hf", 0.2315, 0.4123, 0.7507], ["Ti", 0.3316, 0.3533, 0.9246], ["O", 0.0619, 0.3772, 0.647], ["Ti", 0.2058, 0.6725, 0.7573], ["O", 0.0794, 0.5215, 0.8664], ["O", 0.3588, 0.8951, 0.9747], ["O", 0.5893, 0.6648, 0.507], ["O", 0.2756, 0.0855, 0.7336], ["O", 0.9759, 0.1057, 0.5587], ["O", 0.5941, 0.831, 0.8656], ["Ti", 0.8166, 0.499, 0.6733], ["Ti", 0.5272, 0.2746, 0.8665], ["O", 0.1072, 0.3681, 0.7179], ["O", 0.6387, 0.0297, 0.7187], ["Ti", 0.8047, 0.2195, 0.7564], ["O", 0.5423, 0.8244, 0.7404], ["O", 0.2238, 0.7765, 0.5759], ["Ti", 0.6747, 0.0916, 0.5751], ["O", 0.1068, 0.6138, 0.7943], ["O", 0.2637, 0.7044, 0.812], ["Ti", 0.4066, 0.6582, 0.6336], ["Hf", 0.2718, 0.9059, 0.6116], ["O", 0.2154, 0.944, 0.6637], ["Ti", 0.8805, 0.1814, 0.5861], ["O", 0.2515, 0.4219, 0.8753], ["O", 0.722, 0.0563, 0.9373], ["O", 0.122, 0.7877, 0.9222], ["O", 0.2992, 0.5309, 0.7831], ["Ti", 0.3954, 0.9921, 0.8504], ["Ti", 0.9704, 0.6565, 0.6383], ["Hf", 0.6274, 0.7308, 0.9137], ["O", 0.7357, 0.1985, 0.6152], ["O", 0.3233, 0.0868, 0.8193], ["O", 0.5456, 0.5511, 0.7209], ["O", 0.9503, 0.0523, 0.8225], ["O", 0.6983, 0.5709, 0.6482], ["O", 0.169, 0.5541, 0.72], ["Hf", 0.2243, 0.5449, 0.839], ["O", 0.6814, 0.8586, 0.6421], ["O", 0.6758, 0.5122, 0.8058], ["Ti", 0.0995, 0.2566, 0.6771], ["O", 0.691, 0.7263, 0.804], ["Ti", 0.0067, 0.1056, 0.7794], ["Ti", 0.0321, 0.3294, 0.8098], ["O", 0.7735, 0.1733, 0.5448], ["O", 0.8293, 0.953, 0.683], ["O", 0.03, 0.7042, 0.5888]]}, "definitions": "The barrier for holes is the channel's valence edge less the insulator's, and that for electrons is the insulator's conduction edge less the channel's. By our own rule, the glass's valence edge passes over one filled level for every 20 anions, which in oxides usually puts it 0.2 to 0.7 eV under the highest, and with nitrogen can put it further. Its conduction edge passes over up to as many empty levels that are spread over fewer than ten atoms.", "notes_on_the_results": {"caveats": ["The channel has next to no gap in this calculation, and any that the real one has would lower the barrier for electrons."]}, "run_times": ["r²SCAN and HSE06 on the channel's crystal in our DFT code (8 atoms): 59 s on 16 vCPUs (AMD EPYC).", "melt, quench and vibrations of the glass with PET-MAD, 6 runs (102 atoms): 1,561 to 2,541 s each on 4 vCPUs (AMD EPYC).", "r²SCAN relaxation of the glass in our DFT code, 6 runs (102 atoms): 176 to 588 s each on 16 vCPUs (AMD EPYC).", "levels of the glass in our DFT code, once with HSE06 and twice with dielectric-dependent PBE0, 6 runs (102 atoms): 340 to 670 s each on 16 vCPUs (AMD EPYC).", "melt and quench of the insulator on the channel with PET-MAD, 10 runs (280 atoms): 1,300 to 1,727 s each on 16 vCPUs (AMD EPYC, Intel Xeon).", "r²SCAN relaxation of the stack in our DFT code, 10 runs (280 atoms): 695 to 1,142 s each on 16 vCPUs (AMD EPYC, Intel Xeon)."]}